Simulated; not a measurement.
{"formula": "Ca3Mn3(AsO4)4", "space_group": "P2_1/c", "property": "band gap", "method": {"name": "HSE06, without phonons or spin–orbit coupling", "program": "dft", "known_error": "In our tests on eight chalcogenides of divalent manganese, HSE06 missed the measured gap by 0.3 eV on average, and was about 1 eV too narrow in the one oxide."}, "notes": ["Whether the gap is direct is judged in the zone of the magnetic cell, which is twice as large as the crystal's primitive cell and folds its bands.", "Excitations within a partly filled d shell can absorb light far below this gap.", "The remaining notes are on the crystal's structure and ground state.", "r²SCAN+U can choose the wrong magnetic order, or give one to a crystal that really has none."], "values": {"band_gap_eV": 3.83, "gap_type": "indirect, but nearly direct", "least_direct_gap_eV": 3.85, "sizes_of_the_largest_moments_within_atomic_spheres_μB": {"Mn": 4.17}}, "structure": {"cell": {"a": 9.104, "b": 5.164, "c": 17.371, "beta": 117.09}, "sites": [["Ca", "2a", 0, 0, 0], ["Ca", "4e", 0.3124, 0.0425, 0.2702], ["Mn", "2d", 0.5, 0, 0.5], ["Mn", "4e", 0.1936, 0.5223, 0.3776], ["As", "4e", 0.0362, 0.5147, 0.1547], ["As", "4e", 0.4377, 0.5098, 0.6008], ["O", "4e", 0.035, 0.6565, 0.6416], ["O", "4e", 0.0893, 0.1476, 0.589], ["O", "4e", 0.1533, 0.5725, 0.8556], ["O", "4e", 0.1808, 0.0533, 0.7569], ["O", "4e", 0.2584, 0.5521, 0.511], ["O", "4e", 0.4198, 0.1959, 0.9134], ["O", "4e", 0.4363, 0.6192, 0.6906], ["O", "4e", 0.4919, 0.7029, 0.8924]], "relaxed_in": "r²SCAN+U (U = 1.7 eV on Mn)", "starting_structure": "a calculated one from the Alexandria database"}, "ground_state": {"method": "r²SCAN+U", "program": "dft", "energy_above_hull_meV_per_atom": 5, "band_gap_eV": 2.8, "magnetic_order": "antiferromagnetic"}, "run_times": {"this_property": ["HSE06 single point with band energies (104 atoms, 4 k-points, bands at 1 k-point, spin-polarised): 4.1 min on 32 vCPUs (Intel Xeon)."]}}